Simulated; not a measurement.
{"subject": "Segregation of S to the coincidence interface of Cu(111) with Mo(110)", "series": ["Guests at the coincidence interface of Cu(111) with Mo(110), in which the guest changes", "S at the interfaces of Cu (fcc), in which the other material or the faces that meet changes"], "method": "Plane-wave PAW r²SCAN, at a cutoff of 450 eV, with no spin–orbit coupling, zero-point energy or entropy. The periodic cell has 184 sites and one guest for every 1.11 nm² of the interface, 8.8 Å from its images. Its size is fixed, and its second interface, whose atoms are held, is 12.6 Å away across the Cu. The learned potential PET-MAD proposed forms at the interface from 72 starts. r²SCAN relaxed 8 of those forms, mostly the likeliest to be lowest. The perfect crystal, in a cell of 108 sites, was searched likewise. The starts had the guest both on sites and in holes, and an atom that it replaces goes to the perfect crystal. A guest beside a vacancy wasn't tried, and a large one may lie lower there. Nor was it tried on the sites of the Mo or inside that, where it may lie lower. Relaxations ran to 0.015 eV/Å, looser than the program's default, on 3 k-points with a Gaussian smearing of 0.25 eV. Each energy is a single point on 24 k-points, at a smearing of 0.15 eV, with a search for lower electronic states, extrapolated to no smearing. In those the program solves a few k-points and interpolates to the rest, which isn't its default, and the search's trials take a coarser mesh. The other cells' meshes are about as dense. The other methods are such single points on r²SCAN's lowest structures, scaled to their own volume of Cu: PBEsol (360 eV, lengths × 0.9964) and RPBE (360 eV, lengths × 1.0269). Neighbours are an element's atoms up to 1.25 times as far as its nearest. A segregation energy is a form's energy less that of the guest's lowest form in the perfect crystal, so a negative one means that the interface binds it. Whether the guest would dissolve or precipitate isn't tested.", "known_errors": "In our tests on 6 cases at interfaces, twice the area moved the lowest segregation energy by 0.04 eV on average (8% of the mean size, and at most 0.11 eV), and the change in the work of separation by 0.07 eV on average (8% of the mean size, and at most 0.18 eV). Harder searches on other potentials found a form over 0.05 eV lower, in the bulk or at the interface, in none of 20 random cases, and on the faces in 4 of 20. None of those tests had a compound wire or SiO2. ", "lab_check": "Too few measurements could be compared to pass or fail our segregation energies at interfaces. Against the only one, a loosely measured enthalpy at Al's interface with Al₂O₃, r²SCAN bound the guest too weakly, by 57% of the measured size.", "clean_interface": {"method": "r²SCAN", "surface_cells_of_wire_and_partner": [10, 8], "angle_between_their_shortest_lattice_vectors_deg": 5.3, "wire_strain_percent": 0, "partner_principal_strains_percent": [0.3, -1.7], "wire_thickness_A": 12.6, "partner_thickness_A": 9.0, "wire_atoms_in_a_full_layer": 20, "wire_atoms_added_at_the_interface": 0, "wires_outer_layers": [{"atoms": 20, "spacing_from_the_partners_first_layer_A": 2.26}], "pairs_across_the_interface": {"Cu-Mo": {"shortest_A": 2.63, "within_3.43_A": {"pairs_per_nm2": 54.2, "mean_A": 2.83}}}, "work_of_separation_J_m2": 3.59, "work_of_parting_one_layer_within_the_wire_J_m2": 3.09, "found_by": "learned potentials' searches over translations and the number of the wire's atoms, with the lowest forms relaxed in r²SCAN. The orientation and termination were chosen, and the interface was kept sharp."}, "in_the_perfect_crystal": [{"form": "in place of Cu", "r²SCAN": {"site_without_the_guest": {"neighbours": "12 Cu at a mean 2.53 Å", "Voronoi_volume_A3": 11.4}, "guest_to_neighbours_A": {"Cu": [2.55, 2.55, 2.55, 2.56, 2.56, 2.56, 2.56, 2.56, 2.57, 2.57, 2.57, 2.57]}, "guest_Voronoi_volume_A3": 11.9, "largest_move_of_the_host_A": 0.04, "guest_Bader_charge_e": -0.75}}, {"form": "interstitial", "r²SCAN": {"nearest_site_of_the_clean_cell_A": 1.5, "guest_to_neighbours_A": {"Cu": [2.08, 2.12, 2.13, 2.14, 2.16, 2.23]}, "guest_Voronoi_volume_A3": 9.6, "largest_move_of_the_host_A": 0.58, "guest_Bader_charge_e": -0.8, "above_the_lowest_eV": 1.96}}], "at_the_interface": [{"form": "in place of Cu, 1.1 Å from the plane", "such_places_per_nm2": 1.81, "r²SCAN": {"site_without_the_guest": {"neighbours": "9 Cu at a mean 2.55 Å and 3 Mo at a mean 2.76 Å", "Voronoi_volume_A3": 12.5}, "guest_off_that_site_A": 0.5, "guest_to_neighbours_A": {"Cu": [2.33, 2.33, 2.68, 2.68, 2.9, 2.9], "Mo": [2.43, 2.5, 2.5]}, "guest_Voronoi_volume_A3": 13.1, "largest_move_of_the_host_A": 0.14, "guest_Bader_charge_e": -0.89, "segregation_energy_eV": -0.73}}, {"form": "in place of Cu, 1.1 Å from the plane", "such_places_per_nm2": 3.61, "r²SCAN": {"site_without_the_guest": {"neighbours": "9 Cu at a mean 2.54 Å and 3 Mo at a mean 2.79 Å", "Voronoi_volume_A3": 12.4}, "guest_off_that_site_A": 0.5, "guest_to_neighbours_A": {"Cu": [2.26, 2.49, 2.58, 2.74, 2.82], "Mo": [2.41, 2.44, 2.64]}, "guest_Voronoi_volume_A3": 13.1, "largest_move_of_the_host_A": 0.12, "guest_Bader_charge_e": -0.88, "segregation_energy_eV": -0.72}}, {"form": "in place of Cu, 1.2 Å from the plane", "such_places_per_nm2": 3.61, "r²SCAN": {"site_without_the_guest": {"neighbours": "9 Cu at a mean 2.53 Å and 2 Mo at a mean 2.66 Å", "Voronoi_volume_A3": 12.2}, "guest_to_neighbours_A": {"Cu": [2.36, 2.39, 2.47, 2.63, 2.64, 2.67, 2.8, 2.88, 2.9], "Mo": [2.45, 2.46]}, "guest_Voronoi_volume_A3": 12.5, "largest_move_of_the_host_A": 0.14, "guest_Bader_charge_e": -0.85, "segregation_energy_eV": -0.72}}, {"form": "in place of Cu, 0.6 Å from the plane (the roomiest site)", "such_places_per_nm2": 1.81, "r²SCAN": {"site_without_the_guest": {"neighbours": "9 Cu at a mean 2.55 Å and 3 Mo at a mean 2.77 Å", "Voronoi_volume_A3": 12.5}, "guest_off_that_site_A": 0.61, "guest_to_neighbours_A": {"Cu": [2.33, 2.33, 2.67, 2.7, 2.82], "Mo": [2.44, 2.47, 2.48]}, "guest_Voronoi_volume_A3": 13.2, "largest_move_of_the_host_A": 0.1, "guest_Bader_charge_e": -0.9, "segregation_energy_eV": -0.71}}, {"form": "in place of Cu, 1.2 Å from the plane", "such_places_per_nm2": 3.61, "r²SCAN": {"site_without_the_guest": {"neighbours": "9 Cu at a mean 2.52 Å and 2 Mo at a mean 2.67 Å", "Voronoi_volume_A3": 12.2}, "guest_to_neighbours_A": {"Cu": [2.36, 2.37, 2.55, 2.58, 2.74, 2.74, 2.77, 2.79, 2.81], "Mo": [2.45, 2.45]}, "guest_Voronoi_volume_A3": 12.6, "largest_move_of_the_host_A": 0.15, "guest_Bader_charge_e": -0.85, "segregation_energy_eV": -0.7}}, {"form": "in place of Cu, 0.6 Å from the plane", "such_places_per_nm2": 3.61, "r²SCAN": {"site_without_the_guest": {"neighbours": "9 Cu at a mean 2.54 Å and 3 Mo at a mean 2.81 Å", "Voronoi_volume_A3": 12.4}, "guest_off_that_site_A": 0.63, "guest_to_neighbours_A": {"Cu": [2.26, 2.48, 2.53], "Mo": [2.43, 2.43, 2.55]}, "guest_Voronoi_volume_A3": 13.2, "largest_move_of_the_host_A": 0.13, "guest_Bader_charge_e": -0.9, "segregation_energy_eV": -0.69}}, {"form": "in place of Cu, 3.2 Å from the plane (the tightest site)", "such_places_per_nm2": 3.61, "r²SCAN": {"site_without_the_guest": {"neighbours": "12 Cu at a mean 2.53 Å", "Voronoi_volume_A3": 11.4}, "guest_to_neighbours_A": {"Cu": [2.51, 2.53, 2.53, 2.53, 2.53, 2.54, 2.55, 2.55, 2.58, 2.58, 2.59, 2.76]}, "guest_Voronoi_volume_A3": 11.9, "largest_move_of_the_host_A": 0.12, "guest_Bader_charge_e": -0.76, "segregation_energy_eV": -0.04}}], "lowest_form": {"segregation_energy_eV": {"r²SCAN": -0.73, "PBEsol": -0.7, "RPBE": -0.83}, "agreement": "The methods agree on the sign. In r²SCAN, PBEsol and RPBE the interface binds the guest. They span 0.13 eV, or 16% of the largest."}, "cohesion": {"method": "The cell is parted between its two materials by 13 Å of vacuum, with a dipole correction, and relaxed. The change in the work of separation is the guest's energy on the faces less that in its lowest form at the interface (Rice and Wang's measure), so a positive one strengthens it and a negative one embrittles it. This is ideal brittle parting, with no plasticity, and it matters only as far as the guest gathers there. r²SCAN relaxed 4 of the potential's forms on the faces. The two materials stay joined at the cell's second interface.", "lab_check": "This sort missed its lab check, of the sign of a guest's effect on adhesion. With the guest in the lowest form that counted on either face, r²SCAN (in some cases r²SCAN+rVV10) had the right sign in 12 of 13 cases where it lowers a measured adhesion, and in 6 of 11 where it raises one (3 of 11 before we found values on oxides' faces unsound, and stopped counting them). With the guest kept on the wire's face those were 9 of 13 and 9 of 11. Most of the measurements are loose, and a bare face can be far more reactive than a real one.", "doubts": ["Some of these results are doubtful; see the notes after them."], "with_the_guest_on_the_face_of_the_wire": {"form": "added, 1.6 Å beyond the outermost plane of the face of Cu", "r²SCAN": {"guest_to_neighbours_A": {"Cu": [2.21, 2.21, 2.21]}, "largest_move_of_the_host_A": 0.12, "guest_Bader_charge_e": -0.65, "change_in_work_function_eV": 0.2, "segregation_energy_eV": -2.22}, "change_in_work_of_separation_eV_per_guest": {"r²SCAN": -1.49, "PBEsol": -1.27, "RPBE": -1.18}, "at_this_coverage": {"r²SCAN": {"J_m2": -0.22, "percent_of_the_clean_work": -6.0}}, "agreement": "The methods agree on the sign. In r²SCAN, PBEsol and RPBE it lowers the work of this parting, which isn't the easiest. They span 0.31 eV, or 21% of the largest."}, "with_the_guest_on_the_face_of_the_other_material": {"form": "added, 1.7 Å beyond the outermost plane of the face of Mo", "r²SCAN": {"guest_to_neighbours_A": {"Mo": [2.39, 2.39, 2.71, 2.72]}, "largest_move_of_the_host_A": 0.11, "guest_Bader_charge_e": -0.91, "change_in_work_function_eV": 0.06, "segregation_energy_eV": -3.96}, "change_in_work_of_separation_eV_per_guest": {"r²SCAN": -3.23, "PBEsol": -3.03, "RPBE": -2.92}, "at_this_coverage": {"r²SCAN": {"J_m2": -0.47, "percent_of_the_clean_work": -13.0}}, "agreement": "The methods agree on the sign. In r²SCAN, PBEsol and RPBE it lowers the work of separation of the interface. They span 0.31 eV, or 10% of the largest."}, "notes_on_the_results": {"doubts": ["The clean Cu parts more easily within itself, so this isn't where the joint would break, and its own atoms may also gain by staying on the other face."]}}, "structure": {"about": "The lowest form at the interface, relaxed in r²SCAN, in Å, from the guest outwards. The interface is normal to z.", "cell": [[0.0, 8.758, 0.0], [-12.641, 0.0, 0.0], [0.0, 0.836, 21.565]], "atoms": "S 0.00 0.00 0.00; Cu 1.31 1.86 -0.50; Cu -1.31 1.87 -0.50; Mo 0.01 -1.67 1.76; Mo -1.62 0.57 1.81; Mo 1.63 0.57 1.81; Cu 2.57 -0.50 -0.56; Cu -2.57 -0.49 -0.56; Cu 1.27 0.19 -2.60; Cu -1.28 0.19 -2.60; Cu -1.28 -2.59 -0.54; Cu 1.28 -2.60 -0.54; Mo 0.01 2.77 1.79; Cu 0.00 -2.00 -2.62; Cu 0.00 2.42 -2.59; Mo -3.16 -1.61 1.74; Mo 3.18 -1.60 1.75; Mo 0.00 0.56 4.00; Cu 0.00 4.06 -0.48; Cu 3.79 1.56 -0.56; Cu -3.79 1.57 -0.56; Cu 2.54 -2.01 -2.61; Cu -2.54 -2.01 -2.61; Cu 2.55 2.36 -2.61; Cu -2.55 2.36 -2.61; Mo -1.57 -3.83 1.74; Mo 1.59 -3.82 1.74; Mo -3.17 2.77 1.73; Mo 3.18 2.77 1.74; Mo -1.58 -1.62 3.97; Mo 1.58 -1.62 3.97; Cu 3.81 0.12 -2.62; Cu -3.82 0.13 -2.62; Cu 2.54 3.89 -0.56; Cu -2.54 3.90 -0.56; Cu 0.00 0.91 -4.63; Cu -3.78 -2.81 -0.56; Cu 3.78 -2.81 -0.56; Cu 1.27 -1.29 -4.65; Cu -1.27 -1.29 -4.65; Cu -1.28 -4.17 -2.60; Cu 1.28 -4.17 -2.60; Mo -4.73 0.62 1.76; Mo -1.58 2.76 3.98; Mo 1.59 2.76 3.98; Mo 4.75 0.62 1.76; Mo -3.17 0.59 3.99; Cu -5.06 -0.74 -0.50; Cu 5.06 -0.75 -0.50; Mo 3.18 0.59 3.99; Cu 2.54 0.89 -4.67; Cu -2.54 0.88 -4.67; Mo 0.00 -3.82 3.98; Cu -1.27 3.09 -4.65; Cu 1.27 3.09 -4.65; Cu 0.00 -3.49 -4.66; Cu 5.07 -2.10 -2.61; Cu -5.08 -2.10 -2.62; Cu 5.07 2.28 -2.61; Cu -5.08 2.28 -2.62; Cu 3.80 -1.32 -4.68; Cu -3.81 -1.33 -4.68; Cu 5.04 3.64 -0.51; Cu -5.04 3.65 -0.51; Mo -4.74 -3.76 1.74; Cu 3.82 -4.26 -2.63; Cu -3.82 -4.26 -2.63; Mo 4.75 -3.76 1.75; Mo -3.15 -3.79 3.97; Mo 3.16 -3.79 3.97; Cu -2.54 -3.49 -4.66; Cu 2.54 -3.49 -4.66; Mo -4.74 -1.58 3.97; Mo 4.74 -1.58 3.97; Mo 0.00 -1.63 6.22; Mo -1.58 0.57 6.22; Mo 1.58 0.57 6.22; Cu -6.32 1.41 -0.48; Cu 0.00 -0.55 -6.70; Mo -6.31 -1.56 1.76; Cu 3.80 3.05 -4.68; Cu -3.81 3.05 -4.68; Mo -4.74 2.80 3.97; Mo 4.74 2.80 3.97; Mo 0.00 2.75 6.22; Cu 6.32 0.08 -2.60; Cu 5.06 0.85 -4.69; Cu -5.07 0.85 -4.69; Cu 6.32 -2.97 -0.48; Cu 1.25 1.63 -6.70; Cu -1.26 1.63 -6.70; Mo -6.31 2.83 1.76; Mo -3.16 -1.60 6.22; Mo 3.16 -1.60 6.22; Cu 2.52 -0.57 -6.71; Cu -2.53 -0.57 -6.72; Cu 1.25 -2.74 -6.70; Cu -1.26 -2.74 -6.70; Mo -1.58 -3.81 6.22; Mo 1.58 -3.81 6.22; Mo -6.32 0.62 3.96; Mo -3.16 2.79 6.22; Mo 3.16 2.79 6.22; Cu 0.00 3.82 -6.71; Cu 5.06 -3.52 -4.69; Cu -5.07 -3.52 -4.69; Mo -4.74 0.62 6.21; Mo 4.74 0.62 6.21; Cu 3.78 1.60 -6.74; Cu -3.80 1.60 -6.74; Cu 6.32 -1.34 -4.69; Cu 6.32 -4.30 -2.60; Cu 2.52 3.81 -6.72; Cu -2.53 3.81 -6.72; Cu 3.79 -2.78 -6.74; Cu -3.80 -2.78 -6.74; Mo -6.32 -3.76 3.97; Cu 6.32 3.04 -4.69; Mo 0.00 0.53 8.43; Cu 5.05 -0.61 -6.76; Cu -5.06 -0.61 -6.76; Mo -4.74 -3.76 6.21; Mo 4.74 -3.76 6.21; Mo 1.57 -1.64 8.44; Mo -1.58 -1.64 8.44; Cu 1.24 0.21 -8.77; Cu -1.25 0.21 -8.77; Mo -6.32 -1.56 6.20; Cu -0.01 -1.96 -8.78; Mo 1.57 2.74 8.44; Mo -1.58 2.74 8.44; Mo 3.15 0.60 8.44; Mo -3.16 0.60 8.44; Cu -0.01 2.42 -8.78; Cu 5.05 3.77 -6.76; Cu -5.06 3.77 -6.76; Mo 0.00 -3.85 8.43; Mo -6.32 2.81 6.20; Cu 2.50 -2.01 -8.77; Cu -2.51 -2.01 -8.77; Cu 6.31 1.58 -6.76; Cu 2.50 2.37 -8.77; Cu -2.51 2.37 -8.77; Cu 3.77 0.12 -8.79; Cu -3.78 0.12 -8.79; Cu 6.32 -2.80 -6.77; Mo 3.15 -3.78 8.44; Mo -3.16 -3.78 8.44; Mo 4.74 -1.55 8.42; Mo -4.75 -1.55 8.42; Cu 1.24 -4.16 -8.77; Cu -1.25 -4.16 -8.77; Mo 4.74 2.83 8.42; Mo -4.75 2.83 8.42; Cu 5.05 -2.11 -8.83; Cu -5.06 -2.11 -8.82; Cu 5.05 2.27 -8.82; Cu -5.06 2.27 -8.82; Cu 3.77 -4.26 -8.80; Cu -3.78 -4.26 -8.79; Mo 6.32 0.65 8.40; Cu 1.27 -0.30 10.70; Cu -1.28 -0.30 10.70; Cu 0.00 1.94 10.67; Cu 6.32 0.06 -8.84; Cu 0.00 -2.44 10.67; Mo 6.32 -3.73 8.40; Cu 2.53 1.77 10.74; Cu -2.54 1.77 10.74; Cu 2.53 -2.61 10.74; Cu -2.54 -2.61 10.74; Cu 3.78 -0.58 10.72; Cu -3.79 -0.58 10.72; Cu 1.27 4.08 10.70; Cu -1.28 4.08 10.70; Cu 6.32 -4.32 -8.84; Cu 5.03 1.47 10.65; Cu -5.04 1.47 10.65; Cu 3.78 3.80 10.72; Cu -3.79 3.80 10.72; Cu 5.03 -2.91 10.65; Cu -5.04 -2.91 10.65; Cu 6.32 -0.77 10.62; Cu 6.32 3.61 10.62"}, "run_times": ["relaxations with the learned potential PET-MAD, which propose the guest's sites, 3 runs (108 to 184 atoms): 130 to 432 s each on 16 vCPUs (AMD EPYC).", "r²SCAN relaxation, 4 runs (108 to 109 atoms): 79 to 245 s each on 8 vCPUs (AMD EPYC).", "r²SCAN single point, with a search for lower electronic states, in the DFT code, 9 runs (108 to 184 atoms): 354 to 3,162 s each on 16 vCPUs (AMD EPYC, Intel Xeon, Intel Xeon Platinum 8488C).", "r²SCAN single point, with a search for lower electronic states, in the DFT code, 2 runs (108 to 109 atoms): 29 to 35 s each on one H200.", "PBEsol stresses of the perfect crystal, for its lattice, in the DFT code (1 atoms): 4 s on 16 vCPUs (AMD EPYC).", "PBEsol single point, with a search for lower electronic states, in the DFT code, 2 runs (108 atoms): 319 to 324 s each on 8 vCPUs (AMD EPYC).", "RPBE stresses of the perfect crystal, for its lattice, in the DFT code (1 atoms): 5 s on 16 vCPUs (AMD EPYC).", "RPBE single point, with a search for lower electronic states, in the DFT code, 2 runs (108 atoms): 350 to 466 s each on 8 vCPUs (AMD EPYC).", "r²SCAN relaxation, 11 runs (184 to 185 atoms): 217 to 1,205 s each on 16 vCPUs (AMD EPYC, AMD EPYC 9755, Intel Xeon).", "PBEsol single point, with a search for lower electronic states, in the DFT code, 6 runs (184 to 185 atoms): 25 to 38 s each on one H100.", "RPBE single point, with a search for lower electronic states, in the DFT code, 6 runs (184 to 185 atoms): 27 to 39 s each on one H100.", "r²SCAN relaxation, 6 runs (184 to 185 atoms): 13 to 20 s each on one H100.", "r²SCAN single point, with a search for lower electronic states, in the DFT code, 4 runs (184 to 185 atoms): 76 to 85 s each on one H100."]}